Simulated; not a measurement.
{"series": "adsorption of a growth species, as the face changes (reaction: InCl(g) → InCl*; crystal: AlAs; cover: none)", "what_changes": "the face", "about": "These values are gathered from the members' own records, and the series may have further members that aren't given here. A pair of members is compared in the methods that have both. The methods disagree on it if two put it in opposite orders, each by more than any stated margin, and it's otherwise too close to tell if one is within that margin. Signs are counted likewise. A percentage is null where the mean size is within the margin. Agreement between methods doesn't show that they're right.", "quantities": [{"quantity": "the adsorption energy, in eV", "methods_and_checks": ["Plane-wave PAW DFT on slabs in VASP 6.6.1, with no zero-point terms. A learned potential proposed the structures, r²SCAN+rVV10 converged them, and any other method is a single point on those. This sort of step hasn't been checked against measurements. Where 17 of our saddles' energies from the gas were set against experiments, mostly for small molecules on silicon and metals, r²SCAN+rVV10 was off by 0.38 eV on average (70% of their mean size), and too low in 16. On the same structures the error was 0.30 eV (55%) in rev-vdW-DF2, 0.28 eV (51%) in RPBE. These checks, and any counts of repeated searches, are from calculations in our DFT code, another code. On our DFT code's structures for 81 cases, VASP's barriers and energies differed from that code's by a mean 0.016 eV in r²SCAN+rVV10 (1.4% of their mean size), by 0.009 eV or less in HSE06-D3(BJ) and RPBE (under 1%), and by 0.031 eV in rev-vdW-DF2 (3%). In the 38 quickest of 64 cases that were repeated whole, r²SCAN+rVV10's values differed by a median 0.013 eV (1%). But three of those searches ended with another path or site, and had values up to fourfold, or 1.5 eV, apart. RPBE has no dispersion term, so can put a state that dispersion binds, as it does a large adsorbed molecule, far too high. The methods' agreement is therefore also counted without it."], "members": [{"member": "(001)-c(4×4)β", "note": "Its own record lists a doubt. It opens a bond of the surface's as it binds.", "r²SCAN+rVV10": -1.04, "HSE06-D3(BJ)": -1.26, "rev-vdW-DF2": -0.64, "RPBE": -0.04}, {"member": "(110)", "r²SCAN+rVV10": -2.0, "HSE06-D3(BJ)": -2.12, "rev-vdW-DF2": -1.74, "RPBE": -0.94}], "agreement": {"margin": 0.03, "all methods but RPBE": {"on_each_member's_sign": {"agree": 2, "disagree": 0}, "on_each_pair's_order": {"agree": 1, "disagree": 0}}, "all methods": {"on_each_member's_sign": {"agree": 2, "disagree": 0}, "on_each_pair's_order": {"agree": 1, "disagree": 0}}, "HSE06-D3(BJ) against r²SCAN+rVV10": {"on_each_member's_sign": {"agree": 2, "disagree": 0}, "on_each_pair's_order": {"agree": 1, "disagree": 0}, "mean_difference": -0.17, "mean_absolute_difference_as_percent_of_the_mean_size": 11.2, "mean_absolute_difference_in_changes_between_members_as_percent_of_their_mean_size": 10.4}, "rev-vdW-DF2 against r²SCAN+rVV10": {"on_each_member's_sign": {"agree": 2, "disagree": 0}, "on_each_pair's_order": {"agree": 1, "disagree": 0}, "mean_difference": 0.33, "mean_absolute_difference_as_percent_of_the_mean_size": 21.7, "mean_absolute_difference_in_changes_between_members_as_percent_of_their_mean_size": 14.6}, "RPBE against r²SCAN+rVV10": {"on_each_member's_sign": {"agree": 2, "disagree": 0}, "on_each_pair's_order": {"agree": 1, "disagree": 0}, "mean_difference": 1.03, "mean_absolute_difference_as_percent_of_the_mean_size": 67.8, "mean_absolute_difference_in_changes_between_members_as_percent_of_their_mean_size": 6.3}}}]}